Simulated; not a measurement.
{"formula": "YCo4", "space_group": "I4/mmm", "property": "magnetic ground state among collinear orders", "method": {"name": "r²SCAN", "program": "dft", "known_error": "On metals of V to Ni other than oxides and halides in our tests, it told rightly whether a magnet has a net moment or is an antiferromagnet in 82 of 96, made strong magnets' net moments 14% too large on average, and gave moments to 13 of 22 that have no magnetic order. Its competing phases and elements may have used any of our builds. Put on one zero, their energies agreed within 0.13 meV per atom in nine of ten, but about one magnetic run in fifty ended in another state."}, "notes": ["The moments are spins alone, and a site's is that within a sphere whose radius is about 0.4 of its atom's shortest bond.", "A label such as Co1 counts that element's sites, in the structure's order.", "Moments that are too large can reverse the polarisation's sign, as they do in iron.", "r²SCAN puts the magnetic metals Cr, Fe and Co too low in energy beside many of their compounds, so one that has been made can seem unstable, most of all where that element is among its competing phases.", "In our tests r²SCAN made most magnetic metals' net moments too large, a few by over half. A weak moment can be several times too large, and even a large one may not be real."], "caution": "Some of these results are doubtful; see the notes after them.", "structure": {"cell": {"a": 3.95, "c": 9.491}, "sites": [["Y", "2a", 0, 0, 0], ["Co", "4d", 0, 0.5, 0.25], ["Co", "4e", 0, 0, 0.3761]], "relaxed_in": "r²SCAN", "starting_structure": "a calculated one from the Alexandria database"}, "values": {"magnetic_order": "ferromagnetic", "kind_of_order_is_decided_in_this_method": true, "net_moment_μB_per_formula_unit": 6.62, "magnetisation_T": 1.04, "site_moments_μB": {"Y": -0.22, "Co1": 1.94, "Co2": 1.89}, "spin_polarisation_at_fermi_level_percent": -50, "list_of_orders": [{"order": "parallel spins", "energy_meV_per_magnetic_atom": 0}, {"order": "spins opposed in none of the Co1–Co2 pairs at 2.31 Å, all of the Co2–Co2 pairs at 2.35 Å and all of the Co1–Co1 pairs at 4.75 Å", "energy_meV_per_magnetic_atom": 78}, {"order": "spins opposed in 1/4 of the Co1–Co2 pairs at 2.31 Å, none of the Co2–Co2 pairs at 2.35 Å and half of the Co1–Co1 pairs at 4.75 Å", "energy_meV_per_magnetic_atom": 152}, {"order": "spins opposed in all of the Co1–Co2 pairs at 2.31 Å, none of the Co2–Co2 pairs at 2.35 Å and none of the Co1–Co1 pairs at 4.75 Å (1.2 μB on Co)", "energy_meV_per_magnetic_atom": 477}]}, "ground_state": {"method": "r²SCAN", "program": "dft", "energy_above_hull_meV_per_atom": 57}, "notes_on_the_results": {"notes": ["By their coarse meshes of k-points, the list's energies can be several meV off.", "The polarisation is averaged over about 0.1 eV, and is negative since it favours the minority spin.", "This is the lowest state found from 18 collinear starts. The list's distances and energies, per Co, are from rougher runs with fewer k-points, on the structure relaxed from parallel spins. With the two compared states relaxed and with the full k-points, the best other state lies 71 meV per Co higher. The list leaves out further states, from +154 up."]}}